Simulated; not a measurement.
{"formula": "Ag2Au7Al2", "space_group": "Imm2", "property": "Bader charges", "method": {"name": "r²SCAN, with Bader's analysis of the density", "program": "our DFT code", "known_error": "In our tests on over 100 crystals, our DFT code's and VASP's mean charges of an element differed by 0.01 e in the median, and by about 0.3 e at most, in perchlorates, where our DFT code's match a calculation with all the electrons."}, "notes": ["Sites are numbered by element in the order of the structure's list, and are given only where an element's atoms differ by 0.05 e or more.", "A Bader charge is not an oxidation state: in a salt it's usually smaller, and in an alloy it also counts how the atoms share the space.", "Our own script averages the atoms' charges, and gives any maximum of the density on a bond between two like atoms of a non-metal or metalloid to those atoms.", "Electrons between the atoms, as in an electride, count as an atom's unless the density has a maximum there.", "The values leave out spin–orbit coupling."], "values": {"mean_charges_e": {"Ag": 0.19, "Au": -0.6, "Al": 1.9}, "charges_of_unlike_sites_e": {"Ag1": 0.13, "Ag2": 0.24, "Au1": -0.3, "Au2": -0.39, "Au3": -0.83, "Au4": -0.72}, "mean_basin_volumes_Å3": {"Ag": 16.3, "Au": 20.6, "Al": 6.8}}, "structure": {"cell": {"a": 4.103, "b": 13.122, "c": 7.08}, "sites": [["Ag", "2a", 0, 0, 0], ["Ag", "2b", 0, 0.5, 0.2038], ["Au", "2a", 0, 0, 0.396], ["Au", "4d", 0, 0.1577, 0.7014], ["Au", "4d", 0, 0.3458, 0.4864], ["Au", "4d", 0, 0.3506, 0.9098], ["Al", "4d", 0, 0.1978, 0.2009]], "relaxed_in": "r²SCAN", "starting_structure": "a calculated one from the Alexandria database"}, "ground_state": {"method": "r²SCAN", "program": "our DFT code", "energy_above_hull_meV_per_atom": 37, "magnetic_order": "none"}, "run_times": {"this_property": ["Our DFT code, r²SCAN single point with Bader charges (11 atoms, 480 k-points): 67 s on 4 vCPUs (AMD EPYC)."]}}